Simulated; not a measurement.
{"formula": "Li4Ta3NbO12", "space_group": "R3", "property": "core-level shift in X-ray photoemission", "of": {"line": "Ta 4f", "reference": "tantalum, in space group 229"}, "method": {"name": "r²SCAN without spin–orbit coupling, with a core electron taken out of one atom in a supercell of 80 atoms, and the valence electrons relaxed (ΔSCF). Our own script subtracts the reference crystal's result", "program": "VASP 6.6.1, with our DFT code and pydefect 0.10.1 for a charged supercell's images", "known_error": "In our tests on 16 lines of oxides with a gap, 11 shifts were 0.4 to 1.5 eV above the measured ones, by 1.1 on average, and the others, which were Ti's and those of the narrow-gap Bi₂O₂Se, were up to 0.8 below them."}, "notes": ["The hole leaves the supercell charged. The screening part includes a correction of +0.47 eV for its periodic images, with the electrons' permittivity of 4.7 that our DFT code gives in r²SCAN.", "Counted from the valence band's top, as the known error's measurements of such crystals are too, a shift tells as much of that top as of the atom's charge. Counted from the Fermi level, as most spectra are, the line would lie higher by up to that top's real distance from the conduction band. The top is r²SCAN's, whose error differs between kinds of state, so a small shift between two crystals with unlike tops may be the functional's.", "The sites of Ta are numbered as the structure lists them, and a value without a site is the mean over its atoms.", "A positive shift is a higher binding energy than the reference's. The initial-state part is from the level's depth in the ground state, and the screening part is positive where the hole is screened less well than in the reference. Satellites, vibrations and surfaces are left out.", "The level's depth is from the crystal's own cell, and the screening part from two runs of the supercell with the same settings, with the hole and without. There the hole's atom is a species of its own, and the others may have softer PAW files.", "The reference was calculated at its measured structure.", "The remaining notes are on the crystal's structure and ground state.", "In a wide-gap oxide of Ti, V, Nb, Ta, Mo or W, the gap in r²SCAN is typically 0 to 15% below the measured edge of absorption, by our tests."], "values": {"binding_energy_from_the_valence_band_top_eV": 23.18, "binding_energy_shift_eV": 1.58, "initial_state_part_eV": -0.3, "screening_part_eV": 1.87, "binding_energy_from_the_valence_band_top_by_site_eV": {"Ta1": 23.19, "Ta2": 23.12, "Ta3": 23.22}, "binding_energy_shift_by_site_eV": {"Ta1": 1.59, "Ta2": 1.52, "Ta3": 1.62}, "initial_state_part_by_site_eV": {"Ta1": -0.29, "Ta2": -0.35, "Ta3": -0.25}, "screening_part_by_site_eV": {"Ta1": 1.88, "Ta2": 1.87, "Ta3": 1.87}, "counted_from": "the valence band's top", "reference_counted_from": "the Fermi level"}, "structure": {"cell": {"a": 5.136, "c": 27.638}, "sites": [["Li", "3a", 0, 0, 0], ["Li", "3a", 0, 0, 0.2489], ["Li", "3a", 0, 0, 0.4987], ["Li", "3a", 0, 0, 0.7482], ["Ta", "3a", 0, 0, 0.1405], ["Ta", "3a", 0, 0, 0.3905], ["Ta", "3a", 0, 0, 0.8904], ["Nb", "3a", 0, 0, 0.6402], ["O", "9b", 0.0459, 0.7025, 0.3567], ["O", "9b", 0.0469, 0.3439, 0.1067], ["O", "9b", 0.0469, 0.3436, 0.6066], ["O", "9b", 0.0471, 0.703, 0.8567]], "relaxed_in": "r²SCAN", "starting_structure": "an ordered model of a disordered alloy, made by putting other elements into a structure from the Materials Project or the Crystallography Open Database and relaxing it with the learned potential PET-OMat"}, "ground_state": {"method": "r²SCAN", "program": "our DFT code", "energy_above_hull_meV_per_atom": 1, "magnetic_order": "none"}, "run_times": {"this_property": ["Our DFT code, r²SCAN DFPT permittivity and Born charges with their ground state (20 atoms, 49 k-points, further k-points of its own for the field's response): 15 s on 16 vCPUs (AMD EPYC).", "pydefect, image-charge correction: 1 s on 4 vCPUs (AMD EPYC).", "Its runs, timed or not, include those on its reference."]}}